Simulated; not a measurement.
{"formula": "La2Si2O7", "space_group": "C2/m", "property": "point defect", "of": {"defect": "Eu on La's site"}, "method": {"name": "r²SCAN supercell at one k-point, searched from several starting structures in PBEsol, corrected for its size, and set against HSE06's band edges", "program": "VASP 6.6.1, with our DFT code for the band edges and the permittivity, and pydefect 0.10.1 for the correction", "known_error": "Levels of a 4f shell weren't checked against measurement, but in r²SCAN Eu's lay 1.1 and 2.9 eV nearer the valence band, in two crystals, than an empirical model of spectra puts them; formation energies were 0.5 eV off for Schottky and Frenkel pairs, nearly all in halides, and a like calculation of neutral oxygen vacancies was 0.8 eV off."}, "notes": ["Charges from +2 to −2 were calculated, in a supercell of 66 atoms whose images lie 9.5 Å apart. There, at one mean-value k-point, away from Γ, VASP relaxed 17 defect structures with PBEsol, and then, with r²SCAN, the best at each charge that the defect held. A relaxation stops, often at its first step in the second functional, once it is predicted to gain under 4 meV more in the first or 8 meV in the second, and that gain is counted. One that runs out of steps may have up to 50 meV left. The size correction (after Kumagai and Oba) uses a static permittivity of 9.8 to 11.5 by axis.", "The remaining notes are on the crystal's structure and ground state.", "The gap in r²SCAN is typically 20 to 30% too narrow, by our tests."], "caution": "Some of these results are doubtful; see the notes after them.", "structure": {"cell": {"a": 7.269, "b": 9.497, "c": 4.771, "beta": 100.81}, "sites": [["La", "4g", 0, 0.3029, 0], ["Si", "4i", 0.2116, 0, 0.4194], ["O", "2c", 0, 0, 0.5], ["O", "4i", 0.3647, 0, 0.7146], ["O", "8j", 0.2344, 0.1415, 0.2347]], "relaxed_in": "r²SCAN", "starting_structure": "a calculated one from the Alexandria database"}, "values": {"host_band_gap_eV": 6.22, "stable_charges": [1, 0, -1], "transition_levels": [{"charges": "+1/0", "above_valence_band_eV": 0.71, "below_conduction_band_eV": 5.51}, {"charges": "0/-1", "above_valence_band_eV": 3.82, "below_conduction_band_eV": 2.4}], "formation_energy_with_fermi_level_at_valence_band_top_eV": {"+1": -0.29, "0": 0.42, "-1": 4.24}, "formation_energy_with_fermi_level_in_mid_gap_eV": 0.42, "growth_for_these_energies": {"favours_the_defect": "most", "chemical_potentials_from_elements_at_0_K_eV": {"Eu": -7.15, "La": -8.23}, "in_equilibrium_with": ["the phases into which the crystal would decompose, in its place", "O₂ gas at 1000 K and 1 bar", "solid SiO₂ from the Materials Project", "solid La₂SiO₅ from the Materials Project", "solid La₃Eu₂Si₃O₁₃ (structure by analogy)"]}, "unpaired_electrons": {"+1": 5, "0": 6, "-1": 7}, "capture_of_a_carrier": {"charge_before": -1, "captures": "hole", "zero_phonon_line_eV": 3.82, "relaxation_energy_eV": 1.09, "mean_phonon_energy_meV": 58, "huang_rhys_factor": 18.8, "classical_barrier_to_nonradiative_capture_eV": 1.7, "emission_peak_if_radiative_eV": 2.73, "emission_width_at_300_K_eV": 0.66}}, "ground_state": {"method": "r²SCAN", "program": "our DFT code", "energy_above_hull_meV_per_atom": 62, "magnetic_order": "none"}, "notes_on_the_results": {"notes": ["Aligned by the mean electrostatic potential, HSE06's valence-band top lies 0.76 eV below r²SCAN's, and its conduction-band bottom 0.37 eV above r²SCAN's, whose gap is 5.09 eV with the supercell's settings. Unless it is said below, a deep level stays put while those edges move, so its depth changes by that edge's shift.", "At a charge of 0, with six unpaired electrons and 98% of the atoms' spin on one Eu, it has 6 O at 2.31 to 2.38 Å, where La had 6 O at 2.41 to 2.46 Å. At a charge of −1, with seven unpaired electrons and 98% of the atoms' spin on one Eu, it has 6 O at 2.45 to 2.54 Å, where La had 6 O at 2.41 to 2.46 Å. At a charge of +1, with five unpaired electrons and 86% of the atoms' spin on one Eu, it has 6 O at 2.28 to 2.36 Å, where La had 6 O at 2.41 to 2.46 Å.", "These energies put the crystal 16 meV per atom above its competing phases of other formulas, which is within the functional's error, so it is taken as level with them, which narrows the chemical potentials' range or fixes them.", "At a charge of −1 the defect can capture a hole from the valence-band top, which frees 3.82 eV. The atoms then move, by 3.4 amu^½ Å in mass-weighted distance, and give 1.09 eV to phonons, so the emission peaks at 2.73 eV. Of that relaxation, 0.41 eV is the correction for the cell's size, mostly for the ions' polarisation beyond it. The motion and its forces are only those within the cell. By the forces that set off that motion, the phonons' mean energy is 58 meV, and so the Huang–Rhys factor is 19. That makes the band 0.59 eV wide at half its height in the cold, and 0.66 eV at 300 K. The two states' parabolas cross 1.7 eV up, which is the classical barrier to capture without light. Any error in HSE06's gap passes into these energies. Stiff modes rule the phonons' mean energy, so the Huang–Rhys factor is a lower bound. This isn't the light of a transition within Eu's own d or f shells, which wasn't calculated. The hole is taken from its band's edge, though by this method it first traps itself in this crystal, by 0.86 eV, which would lower the zero-phonon line by as much. In our tests in GaN, this method's emission peaks were 0.15 to 0.9 eV too low.", "Where Eu has a partly filled d or f shell, its levels are less sure, since r²SCAN misplaces such a shell. Spin–orbit coupling is left out, though it is strong in the f shell of Eu. Much of the conduction-band bottom lies on La, whose 4f levels r²SCAN misplaces, so the defect's levels are less sure than usual.", "O₂ is taken as no richer than at 1000 K and 1 bar, and all else is at 0 K. With the Fermi level less than 0.29 eV above the valence-band top, or less than 1.98 eV below the conduction-band bottom, its energy is below zero, so it would form until it had pushed the Fermi level back.", "The level (+1/0) lies inside r²SCAN's own valence band, and would leave the gap if it moved with that edge to HSE06's. By this method, the last hole at a charge of +1 is bound hardly more deeply, if at all, than one that traps itself in the perfect crystal, which gains 0.86 eV with its self-interaction avoided. So it may belong or pass to the host, and that charge may not be stable. Each charge's spin was set by Hund's rule. An electron that might trap itself beside it wasn't sought. Only the nearest neighbours are listed, so longer bonds may be left out. HSE06 often makes so wide a gap too narrow, by a few tenths of an eV or, in the widest, by over 2 eV, so levels may lie further from one edge or both than is given, and one just inside the true gap may be missed. The edges' error also passes into the formation energies of charged states, and of those with a shallow or localised carrier.", "The remaining notes are on the crystal's structure and ground state.", "The crystal lies 62 meV per atom above another structure of this formula, in space group P4_1."]}, "run_times": {"this_property": ["Our DFT code, r²SCAN single point (11 atoms, 75 k-points): 8 s on 4 vCPUs (AMD EPYC).", "Our DFT code, HSE06 single point with band energies (11 atoms, 36 k-points, bands at 3 k-points): 42 s on 16 vCPUs (AMD EPYC).", "Our DFT code, r²SCAN single point with band energies (11 atoms, 135 k-points, bands at 4 k-points): 10 s on 4 vCPUs (AMD EPYC).", "Our DFT code, r²SCAN DFPT Γ-point phonons, permittivity and Born charges with their ground state (11 atoms, 75 k-points, further k-points of its own for the field's response): 17 s on 16 vCPUs (AMD EPYC).", "pydefect, finite-size charge corrections, 18 runs: 2 to 3 s each on 4 vCPUs (Intel Xeon), summing to 37 s.", "Its runs, timed or not, include those on the perfect crystal, and any on an element, but not those behind its hull of competing phases."]}}